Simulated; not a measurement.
{"formula": "RbV(HPO3)2", "space_group": "Cmc2_1", "property": "a calculation that gave no result", "of": {"calculation": "piezoelectricity"}, "method": {"name": "piezoelectricity, for the crystal as relaxed in r²SCAN+U (U = 1 eV on V)", "program": "dft"}, "notes": ["Perturbation theory here doesn't take r²SCAN+U with spin. So this calculation moves atoms for the vibrations and the Born charges, and takes the electronic permittivity from HSE06, or failing that from PBEsol. It also repeats the whole in PBEsol, for comparison.", "The remaining notes are on the crystal's structure and ground state.", "In our tests on oxides, the gap in r²SCAN with a U missed measured ones by 0.5 eV on average, and was about as often too wide as too narrow.", "r²SCAN+U can choose the wrong magnetic order, or give one to a crystal that really has none.", "With a U, an order of the d orbitals can distort a crystal far more than it really does."], "caution": "The crystal's structure or ground state is in some doubt; see the notes after the results.", "structure": {"cell": {"a": 5.333, "b": 9.34, "c": 12.702}, "sites": [["Rb", "4a", 0, 0.1642, 0], ["V", "4a", 0, 0.1682, 0.2944], ["H", "4a", 0, 0.1671, 0.5598], ["H", "4a", 0, 0.498, 0.7391], ["P", "4a", 0, 0.1661, 0.6702], ["P", "4a", 0, 0.4977, 0.8486], ["O", "4a", 0, 0.0095, 0.7011], ["O", "4a", 0, 0.3476, 0.3879], ["O", "8b", 0.2354, 0.4177, 0.8868], ["O", "8b", 0.2377, 0.2461, 0.7015]], "relaxed_in": "r²SCAN+U (U = 1 eV on V)", "starting_structure": "a calculated one from the Materials Cloud three-dimensional crystals database, as copied in the data set Massive Atomic Diversity"}, "ground_state": {"method": "r²SCAN+U", "program": "dft", "energy_above_hull_meV_per_atom": 0, "magnetic_order": "ferromagnetic", "kind_of_order_is_decided_in_this_method": false}, "notes_on_the_results": {"notes": ["Under a small strain the magnetic atoms' orbitals changed their filling, so the response couldn't be followed.", "The remaining notes are on the crystal's structure and ground state.", "The crystal's relaxation began in space group P6_3mc with 24 atoms in the primitive cell, and didn't keep that symmetry.", "The magnetic order is undecided, since the lowest states are too close to rank with confidence.", "The gap depends on the order: in r²SCAN+U and on the same k-points, another state, with opposed spins and no net moment, has a gap that is 0.32 eV wider."]}, "run_times": {"this_calculation": ["r²SCAN+U finite-difference Γ-point phonons with their ground state (24 atoms, 72 k-points, spin-polarised): 23 min on 16 vCPUs (AMD EPYC).", "r²SCAN+U single point with Berry-phase polarisation, 48 runs (24 atoms, 147 k-points, spin-polarised): 18 s to 2.3 min each on 16 vCPUs, summing to 35 min.", "HSE06 single point (24 atoms, 32 k-points, spin-polarised): 4.2 min on 16 vCPUs (AMD EPYC).", "HSE06 DFPT permittivity and Born charges with their ground state (24 atoms, 32 k-points, further k-points of its own for the field's response, spin-polarised): 11 min on 32 vCPUs (Intel Xeon).", "Together these used 23 vCPU-hours."]}}